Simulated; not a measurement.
{"fragment": "H", "formula": "H", "covered_by": "C6H6*, 3 in the cell, or 1.7 a nm²", "abbreviations": {"C6H6": "benzene, C6H6"}, "face": "Mo(110)", "about": "Part of a network of reactions for the thermal atomic layer deposition of Mo on itself. The slab was cut from the crystal at rev-vdW-DF2's lattice (a = 3.149 Å), and is 6.7 Å thick, with its lowest 50% of atoms held. In rev-vdW-DF2's tests of this slab with Cl, CO and an adatom, a finer k-mesh than the energies' moved an energy of adsorption by up to 0.03 eV (1.5%), a wider cell (where the site was the same) by 0.02 eV (0.8%), and more held layers by 0.02 eV (0.9%), where the percentages are of those energies' mean size. ", "method": "Plane-wave PAW DFT in our DFT code. rev-vdW-DF2 made the structures and vibrations, from starts that learned potentials proposed, and r²SCAN+rVV10, optB88-vdW and RPBE are single points on those structures. optB88-vdW is close kin to rev-vdW-DF2, so their agreement shows little. RPBE has no dispersion, so it binds large fragments too weakly, to the slab and to each other. A star marks what is adsorbed. Energies are electronic, with no zero-point energy unless they say so. PET-MAD ran with D3 dispersion. The slab is Mo100, with its lowest 50 atoms held, in a cell of 1.75 nm² by 22.5 Å, with a dipole correction. Its k-mesh is 2×2 shifted for structures and 3×3 for energies, which are extrapolated from a Gaussian smearing of 0.2 eV. Each energy had a search for lower electronic states. rev-vdW-DF2's also tested for a magnet, and the other methods have spin only where it found one. In a bond or a structure the slab's atoms are marked (s) and the layer's (l), and z is from the slab's highest atom under the layer alone. Atoms count as bonded within 1.22 times the sum of their covalent radii plus 0.1 Å, and hollows of different stacking aren't told apart. Wavenumbers are with the slab held still, so by the reduced mass the stretch of a bond to one of its atoms is too low, by up to about half where that atom is much the lighter. The layer is held still too, so the stretch of a heavy atom's bond to one of its light atoms can be several times too low. The layer's copies are spectators, and whatever the equation names is added to them. Every structure has that same count, which stay whole on the slab but are arranged anew, and its energy is taken against the layer alone, as its own search arranged it, which needn't be the lowest way. What is added can squeeze the spectators into the rest of a small cell, which can cost more than on a wide face at this coverage. Only a metal atom that is added, bare or in a complex, may bond to spectators, and not if one of its ligands is their like. Any other bond to one counts as another species, and so as another step. Whether such a layer would form, or last at a process's temperature, isn't tested here.", "the_layer_alone_in_rev-vdW-DF2": {"copies_by_their_bonds": {"C to 1 Mo (×3); C to 2 Mo (×2); C to 3 Mo": 3}}, "known_errors": ["Against 9 binding energies of H, O and small molecules on Ru, Rh and Ir, derived from measurements, the mean absolute error was 0.33 eV (29% of the mean size) in rev-vdW-DF2, 0.49 (43%) in r²SCAN+rVV10, 0.33 (29%) in optB88-vdW and 0.29 (25%) in RPBE. In rev-vdW-DF2, all of them were too strong. RPBE's error is mostly that of NH₃ and two alkanes, which it binds too weakly or not at all. In rev-vdW-DF2, 7 differences between them of over 0.2 eV (0.61 on average) were 25% off, and 100% had the right sign. So rev-vdW-DF2 missed our pass mark (0.2 eV and 25%, with differences under 50% off and 85% right in sign). Trends between faces are barely tested. No measured case had a halogen, a precursor or a large ligand, or was on Mo or a compound.", "That check is of clean faces. Among spectators only two values were checked, water's binding among O on Ru and CO's barrier to burning among O on Rh (with 0.44 of a layer, against the measured 0.5), and the mean absolute error was 0.18 eV (20% of the mean size) in rev-vdW-DF2, 0.33 (37%) in r²SCAN+rVV10, 0.18 (21%) in optB88-vdW and 0.27 (30%) in RPBE. These are too few for a pass.", "A lower arrangement may exist. A fragment that is no step's reactant has seldom had such a start.", "Of 161 random states and tops on covered faces, a search twice as long from another seed found one lower by over 0.1 eV for 29 (18%), by 1.12 eV at most, and only a higher one for 25. It found one for 1 of the 2 that had none.", "In 14 random cases with no spin in the narrower cells, VASP's r²SCAN+rVV10 gave the saddles' heights over their two ends within 0.008 eV of this program's on average (1.0% of their mean size), and 0.04 eV at worst."], "search": "The learned potential PET-MAD relaxed 69 starts, and then 32 changes to the lowest. Some were set aside, as it bonded to a spectator (6 starts). Another learned potential relaxed the lowest again. DFT relaxed 4 of the proposed structures.", "reaction": "0.5 H2(g) → H*", "its_energy_eV": {"covered": {"rev-vdW-DF2": -0.72, "r²SCAN+rVV10": -0.82, "optB88-vdW": -0.69, "RPBE": -0.5, "range": "0.32 eV, 47% of their mean size (0.13 eV without RPBE)", "signs": "agree"}, "clean": {"rev-vdW-DF2": -0.7, "r²SCAN+rVV10": -0.81, "optB88-vdW": -0.67, "RPBE": -0.58}}, "rise_from_the_clean_face_eV": {"rev-vdW-DF2": -0.01, "r²SCAN+rVV10": -0.01, "optB88-vdW": -0.02, "RPBE": 0.08, "range": "0.10 eV, of values near zero (0.01 eV without RPBE)", "signs": "too near zero to tell"}, "in_rev-vdW-DF2": {"bonded": "H to 3 Mo", "bonded_on_the_clean_face": "H to 3 Mo", "bonds_to_the_slab_Å": {"H1–Mo(s)": [1.93, 2.04, 2.06]}, "bader_charge_e": -0.47, "work_function_eV": {"the_layer_alone": 3.73, "with_it": 3.77}, "wavenumbers_cm-1": "708 777 1148", "to_the_nearest_spectators_Å": ["H1–H(l) 3.23", "H1–H(l) 3.77", "H1–H(l) 4.89"], "structure_Å": "H1 0.00 0.00 1.01; Mo(s) -0.34 -1.68 -0.14; Mo(s) -1.28 0.90 -0.12; Mo(s) 1.47 0.85 -0.14; H(l) -0.60 -2.80 2.50; H(l) 3.32 0.84 2.58; H(l) 0.84 4.58 2.49"}, "notes": ["Some of the clean face's values are from a cell of another width."], "run_times": ["a search for a fragment's layers with the learned potential PET-MAD (172 atoms): 2,164 s on 16 vCPUs (Intel Xeon).", "anneals by molecular dynamics, and relaxations with a learned potential, and not DFT (136 atoms): 90 s on one shared H100.", "relaxations with a learned potential, and not DFT, 2 runs (136 to 137 atoms): 2 s each on one shared H100.", "rev-vdW-DF2 relaxation of a slab in our DFT code, 8 runs (136 to 137 atoms): 190 to 452 s each on 16 vCPUs (AMD EPYC, Intel Xeon).", "rev-vdW-DF2 single point on a slab in our DFT code, with a search for lower electronic states, 4 runs (136 to 137 atoms): 117 to 1,660 s each on 16 vCPUs (AMD EPYC, Intel Xeon).", "a search for a fragment's poses with the learned potential PET-MAD (101 atoms): 42 s on 16 vCPUs (AMD EPYC).", "a search for a fragment's poses among spectators with the learned potential PET-MAD (137 atoms): 408 s on 16 vCPUs (Intel Xeon).", "r²SCAN+rVV10 single point on a slab in our DFT code, with a search for lower electronic states, 2 runs (136 to 137 atoms): 258 to 615 s each on 16 vCPUs (AMD EPYC, Intel Xeon).", "optB88-vdW single point on a slab in our DFT code, with a search for lower electronic states, 2 runs (136 to 137 atoms): 141 to 295 s each on 16 vCPUs (AMD EPYC, Intel Xeon).", "RPBE single point on a slab in our DFT code, with a search for lower electronic states, 2 runs (136 to 137 atoms): 79 to 91 s each on 16 vCPUs (AMD EPYC).", "rev-vdW-DF2 force constants of an adsorbate by finite differences in our DFT code (137 atoms): 639 s on 16 vCPUs (Intel Xeon)."]}